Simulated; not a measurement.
{"formula": "U2Re3Si5", "space_group": "P4/mnc", "property": "orbital make-up of the electronic states", "method": {"name": "r²SCAN, with Löwdin's projections of the states", "program": "our DFT code", "known_error": "In our tests on 61 crystals, our DFT code and VASP agreed within 0.05 eV on a centre and 1 point on a share nine times in ten, but another choice of orbitals often changes a share by 10 to 60% of itself, and typically moves a centre by 0.1 eV, or by 0.3 for an early metal's d and 0.7 for a metal's p."}, "notes": ["Our DFT code projects the states on free atoms' orbitals, made orthogonal by Löwdin's method, and our own script averages over energy, so counts and shares are approximate.", "A shell's centre is the mean energy of the middle 80% of its filled states, over all its element's atoms, and its marks are the means around their 10% and 90% points. Its count includes its share of the bonds, so a formally empty shell has one too.", "Energies are from the Fermi level, and states are counted down to −12 eV, or −17 for U 6d and Si 3p. A shell may have gaps between its marks, so its centre is a mean and needn't be a level. Weight in a distant band can pull a mark far out, and the centre too.", "In reality the 5f states of U are much changed by spin–orbit coupling and by correlation, which are left out, so their figures are only a rough guide.", "Densities of states are of both spins, and are converged to about 5%, except beside narrow peaks and in dips. Those at the Fermi level are averaged over about 0.1 eV, so beside a steep edge they take in its tail.", "The rest of the states lies in shells that aren't named, such as most elements' outer s, or in no orbital, as between the atoms. Most metals' empty p shells aren't projected on, so their neighbours' counts and shares take in part of that weight.", "The d shell of U is wide enough to take in part of the neighbours' states, so its weight in the filled states and at the Fermi level can be too high.", "These states are calculated without spin–orbit coupling, which would split Re 5d.", "The remaining notes are on the crystal's structure and ground state.", "A partly filled 5f shell has several states in r²SCAN, and a calculation can end in one that is up to 0.1 eV per atom above the lowest, with another gap and another ranking of the magnetic orders. In our tests, r²SCAN's volumes for metals with moments on uranium ran from 4% too small to 7% too large.", "DFT can miss strong correlation in the 5f bands of uranium, so the real states at the Fermi level may be quite different.", "r²SCAN can give a metal moments that are too large, or that the real one lacks, and can choose the wrong order."], "caution": "The crystal's structure or ground state is in some doubt; see the notes after the results.", "values": {"filled_shells": {"U 6d": {"electrons_per_atom": 3.0, "centre_eV": -3.51, "lower_mark_eV": -8.6, "upper_mark_eV": -0.8}, "U 5f": {"electrons_per_atom": 2.9, "centre_eV": -0.79, "lower_mark_eV": -2.7, "upper_mark_eV": -0.2}, "Re 5d": {"electrons_per_atom": 6.1, "centre_eV": -2.98, "lower_mark_eV": -6.3, "upper_mark_eV": -0.9}, "Si 3p": {"electrons_per_atom": 2.6, "centre_eV": -4.13, "lower_mark_eV": -8.2, "upper_mark_eV": -1.4}}, "states_at_the_fermi_level_per_eV_per_atom": 0.63, "mean_states_per_eV_per_atom_in_ranges_from_the_fermi_level": {"−1.5 to 0 eV": 0.79, "−0.3 to 0 eV": 0.57, "0 to 0.3 eV": 0.59, "0 to 1.5 eV": 0.95}, "shares_at_the_fermi_level_percent": {"U 5f": 48, "Re 5d": 29, "U 6d": 10, "Si 3p": 8, "the rest": 5}, "states_at_the_fermi_level_per_eV_per_atom_of_its_element": {"U 6d": 0.31, "U 5f": 1.52, "Re 5d": 0.62, "Si 3p": 0.1}}, "structure": {"cell": {"a": 11.01, "c": 5.451}, "sites": [["U", "8h", 0.0734, 0.2358, 0], ["Re", "4d", 0, 0.5, 0.25], ["Re", "8h", 0.3564, 0.6234, 0], ["Si", "4e", 0, 0, 0.2407], ["Si", "8g", 0.1729, 0.6729, 0.25], ["Si", "8h", 0.1857, 0.4748, 0]], "relaxed_in": "r²SCAN", "starting_structure": "a calculated one from the Materials Project"}, "ground_state": {"method": "r²SCAN", "program": "our DFT code", "energy_above_hull_meV_per_atom": 0, "magnetic_order": "antiferromagnetic"}, "notes_on_the_results": {"notes": ["Within 1.5 eV of the Fermi level the density of states, per eV and atom and averaged over about 0.1 eV, is highest (1.72) at +1.20 eV. Within 1.5 eV of the Fermi level it is lowest (0.54) at −0.15 eV.", "The remaining notes are on the crystal's structure and ground state.", "The ground state's moments on uranium are the spins alone, without the orbital moments that spin–orbit coupling brings. The real moments on uranium, and their order, may be quite different, and in many such metals they vanish."]}, "run_times": {"this_property": ["Our DFT code, r²SCAN single point with density of states (40 atoms, 112 k-points, 432-point k-mesh for the density of states, spin-polarised): 11 min on 16 vCPUs (AMD EPYC)."]}}